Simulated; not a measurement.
{"material": "amorphous SiO₂/largely crystalline HfO₂ with an oxide layer of Hg", "family": "dipole layers between amorphous silica and largely crystalline hafnia", "design": {"dopant": "Hg", "codopant": null, "share": 50}, "added_cations_1e14_per_cm2": {"Hg": 7.26}, "method": "Learned potentials made this structure. NEP89 quenched the two films, and PET-MAD relaxed them, and then, with every mass set to 25 u, melted the middle of the stack at 5000 K, held it at 3200 K for 4.5 ps, cooled it to 1400 K in 9 ps and then to 100 K, and relaxed it. r²SCAN at 500 eV (PAW, Γ point, dipole correction) then relaxed it for up to 12 steps, towards 0.12 eV/Å. Atoms tagged 0 stayed where the potentials put them, and those tagged 2 moved as one body. The undoped stacks' and crystalline oxides' values were calculated beforehand in the DFT code, with the same PAW files. A threshold shift is the vacuum step of a blank, which is the same stack with a layer of HfO₂, less this stack's.", "check_against_measurements": "This method missed its check: for six elements, differences between mean shifts were 0.32 V off, where 0.25 was allowed and predicting no change gives 0.44. That supports a large change's direction, and not its size. The other quantities are unchecked. No measured shift was compared for Hg.", "limits": "There is no silicon channel, gate metal or fixed charge, and the layer was put at the interface by hand. The potentials have no explicit long-range electrostatics. PET-MAD's energies favour large dipoles more than r²SCAN's do, so it probably exaggerates differences between layers. The slab's free faces can set its gap. The melt's height is fixed by an assumed volume for each oxide, which the added thickness mostly repeats.", "note": "This is one small glass. Its step scatters from glass to glass by 0.6 to 1.2 V, depending on the layer, so only the mean of many is a prediction. A state's shares are as the DFT code divides it among the atoms, and another division would give other shares.", "zero_of_the_shifts": "The blank only adds HfO₂ to HfO₂, which should shift nothing, yet its vacuum step lies 0.26 ± 0.05 V from that of the stack with no layer, for an unknown cause. So the zero of these shifts is unsure by about that much, and those from the blank were mostly more negative than the measured ones.", "left_out_of_the_mean_because": "the gap was under 0.2 eV", "r2SCAN": {"vacuum_step_hafnia_less_silica_eV": -1.823, "slab_gap_eV": 0.053, "highest_filled_state_shares": {"O": 0.81, "Si": 0.02, "Hf": 0.0, "Hg": 0.16}, "lowest_empty_state_shares": {"O": 0.72, "Si": 0.0, "Hf": 0.04, "Hg": 0.24}, "threshold_shift_V": 1.089, "largest_force_left_eV_per_angstrom": 0.506, "dopants": {"Hg": {"effective_coordination_number": 2.66, "oxygen_bond_angstrom": 2.12, "share_of_its_oxygens_on_Si": 0.35, "share_of_its_oxygens_on_Hf": 0.7}}, "Si_O_Si_bridges": 43, "oxygens_on_one_Si": 10, "O_O_bonds": 0}, "structure_from_the_learned_potentials": {"cell_angstrom": [10.5, 10.5, 29.0], "elements": "O O Si O O O O O O O Si O O O Si Si O O Si Si O O Si Si O O Si O Si Si O Si Si Si Si Si O Si Si O Si O Si O O O O O Si O O O O O O Si O O O O O O O Si O O Si O O O O O O Hf Hf Hf O O O Hf O O O O O Hf O O O Hf Hf Hf O O O Hf O O O O O Hf O O O O O O O Hf O O O O Hf O Hf O O Hf Hf O O O Hf O O O O O Hf O Hf Hf Hf Hf O Hf O O O Hf O Hf Hg Hg O Hg O O O Hg Hg O O Hg O Hg Hg O", "tags": "1010001011010010111101101000001110001111111110101111000010000010000101112211222121112211111212222121121221212212111112122111222222211112111222211111111111111111", "positions_angstrom": [[8.314, 8.669, 10.001], [10.096, 2.97, 6.076], [0.765, 9.554, 11.138], [10.276, 7.886, 8.199], [8.275, 9.634, 7.556], [0.673, 5.413, 7.318], [8.368, 4.911, 10.335], [6.567, 9.819, 5.411], [1.21, 6.301, 9.708], [0.393, 0.532, 11.738], [7.968, 6.648, 6.425], [6.566, 2.114, 12.71], [10.433, 0.871, 7.621], [6.603, 4.826, 8.417], [5.228, 7.843, 10.752], [10.237, 1.318, 6.066], [4.256, 3.532, 12.869], [6.612, 6.599, 15.008], [9.404, 1.256, 11.953], [1.619, 5.11, 10.709], [8.426, 7.992, 5.569], [3.453, 1.793, 11.125], [5.886, 3.586, 12.736], [3.906, 7.888, 7.975], [2.068, 5.966, 11.998], [9.047, 0.356, 5.442], [1.273, 0.52, 8.452], [5.052, 3.951, 6.596], [8.095, 9.594, 5.943], [8.754, 8.41, 8.508], [6.098, 4.26, 11.243], [2.664, 7.445, 12.358], [3.136, 2.597, 9.747], [2.573, 0.771, 5.912], [4.541, 2.48, 7.046], [5.128, 10.182, 6.076], [2.104, 8.778, 11.585], [7.464, 7.844, 14.426], [8.437, 8.869, 11.618], [6.214, 9.019, 11.266], [6.783, 5.144, 10.055], [4.248, 7.402, 11.981], [3.325, 2.212, 12.723], [2.8, 4.153, 10.096], [0.321, 4.176, 10.891], [2.347, 10.496, 7.347], [3.994, 0.98, 13.613], [4.578, 6.407, 7.826], [9.469, 3.736, 10.109], [9.487, 2.001, 13.362], [6.201, 6.631, 10.306], [9.086, 2.268, 10.702], [7.896, 7.128, 7.994], [5.435, 1.147, 6.758], [3.135, 2.264, 6.25], [9.962, 4.317, 7.038], [8.35, 10.482, 11.958], [4.354, 2.448, 8.653], [2.32, 7.533, 7.736], [6.473, 6.124, 6.068], [8.878, 5.3, 6.315], [1.109, 0.936, 5.231], [4.271, 8.323, 9.502], [0.96, 6.769, 8.212], [9.624, 3.639, 8.485], [4.681, 8.892, 6.961], [5.628, 5.337, 7.219], [1.82, 1.893, 9.111], [3.78, 10.468, 5.152], [10.082, 8.583, 11.646], [7.959, 7.889, 12.852], [0.969, 9.887, 9.55], [5.788, 5.67, 21.837], [7.043, 2.168, 23.419], [8.72, 4.075, 18.271], [5.975, 2.218, 19.781], [8.511, 5.672, 22.024], [5.789, 2.169, 21.836], [5.751, 0.419, 23.793], [3.464, 7.339, 18.568], [5.749, 7.425, 23.793], [9.953, 5.71, 18.155], [4.382, 0.191, 16.695], [7.352, 0.744, 16.269], [0.496, 3.921, 23.785], [9.627, 7.42, 22.312], [4.883, 5.593, 18.079], [9.921, 7.427, 20.152], [7.185, 3.894, 19.591], [3.46, 3.958, 18.399], [6.112, 9.714, 16.443], [7.045, 9.167, 23.419], [4.71, 8.05, 16.993], [3.263, 2.171, 22.033], [5.791, 9.165, 21.835], [9.626, 3.92, 22.311], [0.497, 0.42, 23.786], [4.654, 7.263, 20.144], [8.513, 9.169, 22.025], [4.612, 4.022, 20.181], [7.639, 3.655, 16.573], [4.375, 7.423, 22.323], [7.282, 8.83, 17.804], [8.192, 7.418, 23.842], [2.938, 3.92, 23.845], [6.406, 9.108, 14.581], [5.75, 3.923, 23.794], [9.868, 3.967, 20.164], [8.19, 3.92, 23.837], [1.788, 9.169, 23.418], [1.913, 7.419, 19.983], [0.496, 7.42, 23.786], [4.342, 4.047, 16.305], [9.951, 0.408, 20.205], [6.106, 5.724, 19.676], [2.308, 5.726, 18.134], [0.691, 2.205, 19.642], [0.539, 5.664, 21.829], [1.901, 3.916, 19.855], [1.789, 5.668, 23.417], [7.044, 5.67, 23.418], [4.761, 2.304, 18.251], [4.604, 0.542, 20.16], [7.403, 5.83, 17.817], [9.626, 0.421, 22.313], [3.261, 9.173, 22.033], [2.937, 0.421, 23.848], [3.261, 5.672, 22.031], [0.536, 2.168, 21.831], [8.192, 0.419, 23.84], [4.377, 0.421, 22.324], [9.915, 2.451, 18.051], [8.7, 7.417, 18.423], [0.85, 9.219, 19.699], [3.407, 0.626, 18.501], [4.377, 3.923, 22.321], [2.3, 7.707, 13.906], [6.214, 5.002, 16.135], [2.583, 9.197, 18.324], [0.538, 9.166, 21.831], [8.509, 2.169, 22.024], [1.79, 2.17, 23.417], [2.935, 7.42, 23.846], [0.829, 5.682, 19.702], [10.24, 9.386, 15.205], [6.678, 9.421, 19.896], [1.877, 0.519, 19.886], [4.275, 2.178, 15.445], [6.394, 4.192, 14.157], [10.117, 8.968, 18.08], [8.721, 7.978, 15.468], [3.562, 7.916, 15.383], [8.975, 0.406, 17.806], [7.398, 7.223, 19.959], [1.894, 2.521, 13.355], [5.714, 0.183, 12.359], [2.235, 2.224, 18.034], [1.04, 0.923, 14.365], [7.91, 2.182, 14.766], [7.284, 0.915, 19.252]]}, "structure_after_r2SCAN": {"cell_angstrom": [10.5, 10.5, 29.0], "elements": "O O Si O O O O O O O Si O O O Si Si O O Si Si O O Si Si O O Si O Si Si O Si Si Si Si Si O Si Si O Si O Si O O O O O Si O O O O O O Si O O O O O O O Si O O Si O O O O O O Hf Hf Hf O O O Hf O O O O O Hf O O O Hf Hf Hf O O O Hf O O O O O Hf O O O O O O O Hf O O O O Hf O Hf O O Hf Hf O O O Hf O O O O O Hf O Hf Hf Hf Hf O Hf O O O Hf O Hf Hg Hg O Hg O O O Hg Hg O O Hg O Hg Hg O", "tags": "1010001011010010111101101000001110001111111110101111000010000010000101112211222121112211111212222121121221212212111112122111222222211112111222211111111111111111", "positions_angstrom": [[8.412, 8.673, 10.034], [10.096, 2.97, 6.076], [1.005, 9.636, 11.152], [10.276, 7.886, 8.199], [8.275, 9.634, 7.556], [0.673, 5.413, 7.318], [8.421, 5.01, 10.308], [6.567, 9.819, 5.411], [1.188, 6.332, 9.717], [0.583, 0.625, 11.718], [7.968, 6.648, 6.425], [6.59, 2.334, 12.783], [10.433, 0.871, 7.621], [6.603, 4.826, 8.417], [5.26, 7.944, 10.718], [10.237, 1.318, 6.066], [4.294, 3.73, 12.726], [6.559, 7.085, 14.799], [9.584, 1.323, 11.901], [1.636, 5.148, 10.697], [8.426, 7.992, 5.569], [3.446, 1.869, 11.112], [5.919, 3.809, 12.613], [3.906, 7.888, 7.975], [2.107, 6.014, 11.973], [9.047, 0.356, 5.442], [1.273, 0.52, 8.452], [5.052, 3.951, 6.596], [8.095, 9.594, 5.943], [8.754, 8.41, 8.508], [6.122, 4.354, 11.102], [2.8, 7.445, 12.331], [3.122, 2.625, 9.711], [2.573, 0.771, 5.912], [4.541, 2.48, 7.046], [5.128, 10.182, 6.076], [2.329, 8.865, 11.63], [7.65, 8.187, 14.325], [8.748, 8.932, 11.586], [6.069, 9.227, 11.21], [6.841, 5.279, 9.985], [4.368, 7.329, 11.946], [3.351, 2.396, 12.662], [2.788, 4.188, 10.043], [0.333, 4.224, 10.909], [2.347, 10.496, 7.347], [4.025, 1.243, 13.633], [4.578, 6.407, 7.826], [9.495, 3.808, 10.095], [9.606, 2.007, 13.344], [6.311, 6.784, 10.261], [9.142, 2.333, 10.707], [7.896, 7.128, 7.994], [5.435, 1.147, 6.758], [3.135, 2.264, 6.25], [9.962, 4.317, 7.038], [8.567, 10.533, 11.872], [4.354, 2.448, 8.653], [2.32, 7.533, 7.736], [6.473, 6.124, 6.068], [8.878, 5.3, 6.315], [1.109, 0.936, 5.231], [4.238, 8.329, 9.495], [0.96, 6.769, 8.212], [9.624, 3.639, 8.485], [4.681, 8.892, 6.961], [5.628, 5.337, 7.219], [1.802, 1.908, 9.104], [3.78, 10.468, 5.152], [10.343, 8.63, 11.639], [8.151, 8.023, 12.784], [1.062, 9.876, 9.552], [6.075, 6.322, 21.46], [7.33, 2.82, 23.041], [9.035, 4.672, 17.934], [6.199, 2.891, 19.425], [8.798, 6.324, 21.646], [6.076, 2.821, 21.459], [6.038, 1.072, 23.416], [3.79, 7.973, 18.195], [6.036, 8.077, 23.415], [10.268, 6.3, 17.762], [4.819, 0.818, 16.504], [8.085, 1.051, 16.177], [0.783, 4.573, 23.407], [9.914, 8.073, 21.934], [5.174, 6.189, 17.686], [10.27, 8.073, 19.714], [7.499, 4.457, 19.243], [3.721, 4.616, 18.015], [6.442, 10.278, 16.159], [7.332, 9.819, 23.041], [5.058, 8.702, 16.682], [3.55, 2.823, 21.655], [6.079, 9.818, 21.458], [9.913, 4.573, 21.933], [0.784, 1.072, 23.408], [5.002, 7.899, 19.748], [8.8, 9.822, 21.647], [4.919, 4.659, 19.804], [7.847, 4.099, 16.261], [4.662, 8.075, 21.945], [7.481, 9.355, 17.577], [8.48, 8.071, 23.464], [3.225, 4.573, 23.467], [6.819, 9.613, 14.364], [6.037, 4.575, 23.416], [10.172, 4.614, 19.768], [8.478, 4.573, 23.46], [2.075, 9.822, 23.041], [2.27, 8.046, 19.652], [0.783, 8.072, 23.408], [4.422, 4.632, 15.961], [10.209, 1.048, 19.696], [6.419, 6.299, 19.304], [2.59, 6.39, 17.767], [1.042, 2.902, 19.247], [0.826, 6.317, 21.451], [2.211, 4.58, 19.502], [2.076, 6.32, 23.04], [7.332, 6.323, 23.041], [5.025, 2.978, 17.884], [4.874, 1.198, 19.794], [7.688, 6.323, 17.431], [9.913, 1.074, 21.935], [3.548, 9.825, 21.655], [3.224, 1.073, 23.47], [3.549, 6.324, 21.654], [0.823, 2.821, 21.453], [8.479, 1.071, 23.462], [4.664, 1.074, 21.946], [10.214, 3.057, 17.685], [8.981, 7.946, 17.978], [1.204, 9.776, 19.324], [3.687, 1.253, 18.153], [4.665, 4.575, 21.944], [2.501, 7.637, 13.906], [6.324, 5.453, 15.845], [2.869, 9.823, 17.974], [0.825, 9.818, 21.453], [8.796, 2.822, 21.647], [2.077, 2.822, 23.039], [3.222, 8.073, 23.468], [1.126, 6.344, 19.331], [10.484, 9.535, 15.091], [6.772, 9.835, 19.507], [2.122, 1.145, 19.552], [4.393, 2.714, 15.178], [6.461, 4.602, 13.928], [10.371, 9.616, 17.719], [8.864, 8.162, 15.455], [3.87, 8.25, 15.135], [9.169, 0.966, 17.873], [7.794, 7.695, 19.576], [1.948, 2.782, 13.328], [5.979, 0.548, 12.024], [2.506, 2.861, 17.683], [1.291, 1.065, 14.319], [8.432, 2.928, 14.664], [7.451, 1.454, 18.93]]}, "run_times": ["melt and quench of 2 cells with the learned potential PET-MAD, 64 runs (160 atoms): 2,447 to 7,797 s each on 4 vCPUs (AMD EPYC, Intel Xeon).", "r²SCAN relaxation, 121 runs (160 atoms): 114 to 1,939 s each on 16 vCPUs (AMD EPYC, Intel Xeon).", "HSE06 single point, 3 runs (160 atoms): 553 to 1,151 s each on 16 vCPUs (AMD EPYC, Intel Xeon)."]}